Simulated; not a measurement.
{"formula": "Ti3AlN", "space_group": "Pm-3m", "property": "dilute substitutional solute", "of": {"solute": "Co"}, "method": {"name": "r²SCAN supercell, relaxed in a fixed cell and corrected for its strain", "program": "dft", "known_error": "In pure non-magnetic metals, plain r²SCAN missed 22 measured heats of solution by 0.13 eV on average and up to 0.5, 32 changes of volume by 0.6 Å³ and up to 3.8, with transition metals' the worst, and 18 bindings with a vacancy by 0.07 eV and up to 0.2, and all three heats at saturation were 0.3 to 0.7 eV too high; no compound was checked."}, "notes": ["One atom of Co took the place of one of Al or Ti or N in a supercell of 60 atoms that repeats every 10.1 Å, and the atoms were relaxed in the fixed cell. Each of three unlike sites was calculated.", "The remaining notes are on the crystal's structure and ground state.", "A real form can lie above another if it is made at high pressure or temperature. DFT can also misrank two forms, as r²SCAN puts rutile above anatase, and hcp Co above bcc."], "caution": "Some of these results are doubtful; see the notes after them.", "values": {"replaces": "Al", "heat_of_solution_from_its_element_eV": -0.37, "chemical_potential_of_the_replaced_atom_for_that_heat_from_its_element_eV": -0.78, "heat_of_solution_at_saturation_eV": 0.37, "change_of_volume_Å3_per_solute_atom": -3.5, "solute_moment_μB": 1.8}, "structure": {"cell": {"a": 4.111}, "sites": [["Ti", "3c", 0, 0.5, 0.5], ["Al", "1a", 0, 0, 0], ["N", "1b", 0.5, 0.5, 0.5]], "relaxed_in": "r²SCAN", "starting_structure": "a calculated one from the Materials Project"}, "ground_state": {"method": "r²SCAN", "program": "dft", "energy_above_hull_meV_per_atom": 54, "magnetic_order": "none"}, "notes_on_the_results": {"notes": ["Its heat of solution on Al is −0.37 eV, counted from ferromagnetic fcc Co (space group Fm-3m, lower in r²SCAN than its usual form), so dissolving it gives off heat. By these energies the host lies above a mixture of other phases, and so can't grow in equilibrium. The conditions that those would set stand in for its growth, with a chemical potential, counted from the element at 0 K, of −0.78 eV for Al. The heat would be 0.90 eV on Ti and 1.37 eV on N. At saturation the heat on Al is 0.37 eV, with chemical potentials, counted from the elements at 0 K, of −0.74 eV for Co and −0.78 eV for Al, in equilibrium with solid Ti₂N from the Materials Project, solid Ti₆Al₂N (structure by analogy), solid Ti₂AlN from the Materials Project and solid Co₂TiAl from the Materials Project. That heat depends on how stable solid Ti₆Al₂N really is, for which only a predicted structure was used. The higher the heat at saturation, the less dissolves. The host lies 28 meV per atom above its competing phases of other formulas, and is taken as level with them for the chemical potentials, which is a convention: setting them by the host and some of those phases could move a heat by many times that much. r²SCAN puts the magnetic metal Co too low in energy beside many of its compounds, so a heat that is counted from it may be some tenths of an eV too high, above all where the solute loses its moment.", "With the Co on Al, relaxing moves the nearest atoms: 12 Ti by 0.04 Å inwards on average. The Co stays on the site, and as nearest neighbours has 12 Ti at 2.82 to 2.90 Å. By the cell's stress and the host's bulk modulus, each atom of Co would shrink the crystal by 3.5 Å³, or 25% of a mean atom's volume. The Co has a moment of 1.81 μB. A real solute's may fluctuate or be screened, which this calculation can't show, and its size and heat depend on it. The cell has a net moment of 2.85 μB, along the solute's.", "On Ti the Co would change the volume by −5.7 Å³, has a moment of 1.25 μB, and has 2 N at 1.94 Å. On N it would change the volume by +16.0 Å³, has next to no moment, and has 6 Ti at 2.20 Å.", "No site between the atoms was calculated. Each cell was relaxed again after the Co had been pushed 0.3 Å off its place, so that no symmetry could hold it. That lowered the cell's energy by 0.02 eV for the lone Co on N, and the results above are for that form. A lower form may still have been missed. Zero-point motion and the entropy of vibrations are left out.", "The remaining notes are on the crystal's structure and ground state.", "The crystal lies 54 meV per atom above another structure of this formula, one built by analogy with a form of Hf₃AlN, in space group Cmcm."]}, "run_times": {"this_property": ["Choice of a supercell: 2 s on 16 vCPUs (Intel Xeon).", "r²SCAN single point (5 atoms, 2,304 k-points): 21 s on 4 vCPUs (Intel Xeon 6975P-C).", "r²SCAN single point, 2 runs (5 atoms, 2,304 k-points): 23 to 24 s each on 4 vCPUs (AMD EPYC).", "r²SCAN single point, 10 runs (60 atoms): from 46 s (3×3×3 k-mesh, spin-polarised) to 6.8 min (192 k-points, spin-polarised) on 16 vCPUs (AMD EPYC), summing to 26 min.", "r²SCAN relaxation in a fixed cell, 16 runs (60 atoms, 3×3×3 k-mesh): from 26 s (4 steps) to 4.7 min (spin-polarised, 8 steps) on 16 vCPUs, summing to 32 min.", "Together these used 16 vCPU-hours.", "Its runs, timed or not, include those on the perfect crystal, but not any shared ones behind its elements' energies and its competing phases."]}}